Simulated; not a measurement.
{"formula": "Mn4InGaC2", "space_group": "P-6m2", "property": "magnetic moments under pressure", "method": {"name": "r²SCAN, from cells of slightly less and more volume with the shape and atoms relaxed, at 0 K", "program": "dft", "known_error": "In our tests of r²SCAN on three strongly magnetic metals, the net moment's fall with pressure was within 12% of the measured one in two of them, but three times too small in YFe₂, and in 29 crystals whose d ln m/d ln V was 1 or more, another meta-GGA found no magnetic order in half, and typically differed by a factor of two in the rest."}, "notes": ["r²SCAN can give V, Cr or Mn moments that are too large, or that the real metal lacks, and may then make it far too soft. In one test, on ten metals in which a third or more of the atoms were of those elements and had at least 1 μB, three bulk moduli were 24 to 43% below the measured ones, and the rest within 18%.", "The remaining notes are on the crystal's structure and ground state.", "r²SCAN can give a metal moments that are too large, or that the real one lacks, and can choose the wrong order."], "values": {"log_moment_slope_with_log_volume": 0.71, "hydrostatic_bulk_modulus_GPa": 147}, "structure": {"cell": {"a": 2.962, "c": 12.745}, "sites": [["Mn", "2g", 0, 0, 0.3403], ["Mn", "2h", "1/3", "2/3", 0.1799], ["In", "1a", 0, 0, 0], ["Ga", "1d", "1/3", "2/3", 0.5], ["C", "2i", "2/3", "1/3", 0.2586]], "relaxed_in": "r²SCAN", "starting_structure": "a calculated one from the Open Quantum Materials Database"}, "ground_state": {"method": "r²SCAN", "program": "dft", "energy_above_hull_meV_per_atom": 28, "magnetic_order": "antiferromagnetic"}, "notes_on_the_results": {"notes": ["With 2% less and more volume (steps of 0.02 in ln V), and the shape and atoms relaxed, in the same magnetic order, the pressure changes by +3.12 and −2.77 GPa, which is a bulk modulus of 147 GPa. Each 1% of volume changes a by 0.34% and c by 0.32%.", "The integral of the spin density's size, which is 1.50 μB per atom, changes by −1.36% when squeezed and by +1.49% when stretched, so d ln m/d ln V is 0.71."]}, "run_times": {"this_property": ["r²SCAN relaxation in a fixed cell, 7 runs (8 atoms, 1,156 k-points, spin-polarised): from 20 s (3 steps) to 33 s (4 steps) on 16 vCPUs (AMD EPYC), summing to 3.0 min."]}}